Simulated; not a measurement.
{"formula": "VPt", "space_group": "Pmma", "property": "relaxed structure and formation energy", "method": {"name": "r²SCAN", "program": "dft", "known_error": "On magnetic metals in our tests, it missed measured formation enthalpies by 0.08 eV per atom and volumes by 2% on average. Its competing phases and elements may have used any of our builds. Put on one zero, their energies agreed within 0.13 meV per atom in nine of ten, but about one magnetic run in fifty ended in another state."}, "notes": ["A learned potential took the relaxation's first steps, and DFT finished it. No distortion of lower symmetry was looked for, except any that an order of spins or orbitals brings, so the crystal may be unstable against one.", "In our tests the cohesive energies of 22 transition metals missed by 0.4 eV per atom on average, and a compound carries its elements' errors in proportion.", "The states at the Fermi level are averaged over about 0.1 eV.", "A label such as V1 counts that element's sites, in the structure's order.", "A crystal with this formula and space group has been made, but this one began from another, predicted structure, and needn't have the same arrangement of atoms.", "The formation energy is relative to bcc V and fcc Pt.", "r²SCAN can give a metal moments that are too large, or that the real one lacks, and can choose the wrong order."], "structure": {"cell": {"a": 13.382, "b": 2.703, "c": 4.751}, "sites": [["V", "2e", 0.25, 0, -0.0039], ["V", "4i", 0.085, 0, 0.3298], ["Pt", "2f", 0.25, 0.5, 0.4894], ["Pt", "4j", 0.0834, 0.5, 0.832]], "relaxed_in": "r²SCAN", "before_relaxation": {"source": "a calculated one from the Alexandria database", "space_group": "Pmma", "cell": {"a": 13.283, "b": 2.709, "c": 4.773}, "sites": [["V", "2e", 0.25, 0, 0.0096], ["V", "4i", 0.0823, 0, 0.3413], ["Pt", "2f", 0.25, 0.5, 0.4937], ["Pt", "4j", 0.0845, 0.5, 0.8407]]}}, "values": {"formation_energy_eV_per_atom": -0.644, "energy_above_hull_meV_per_atom": 34, "cohesive_energy_eV_per_atom": 5.82, "band_gap_eV": 0.0, "states_at_fermi_level_per_eV_per_atom": 0.65, "unenhanced_sommerfeld_coefficient_mJ_per_K2_per_mol_of_atoms": 1.53, "density_g_per_cm3": 14.27, "volume_Å3_per_atom": 14.32, "magnetic_order": "antiferromagnetic", "kind_of_order_is_decided_in_this_method": true, "net_moment_μB_per_formula_unit": 0.0, "formation_energy_with_spin_orbit_eV_per_atom": -0.64, "band_gap_with_spin_orbit_eV": 0.0, "states_at_fermi_level_with_spin_orbit_per_eV_per_atom": 0.67, "dimensions_of_bonding": 3, "is_polar": false, "nearest_neighbours_Å": {"Pt–Pt": 2.7, "V–Pt": 2.7, "V–V": 2.7}, "neighbours": {"V1": "4 V (2 at 2.70 and 2 at 2.72 Å) and 8 Pt (2 at 2.71, 4 at 2.72 and 2 at 2.76 Å) [anticuboctahedron]", "V2": "8 Pt (2 at 2.70, 2 at 2.72 and 4 at 2.74 Å) and 4 V (2 at 2.70, 1 at 2.72 and 1 at 2.79 Å) [cuboctahedron]", "Pt1": "8 V (4 at 2.70, 2 at 2.71 and 2 at 2.76 Å) and 4 Pt (2 at 2.70 and 2 at 2.76 Å) [anticuboctahedron]", "Pt2": "4 Pt (2 at 2.70, 1 at 2.74 and 1 at 2.76 Å) and 8 V (4 at 2.72 and 4 at 2.74 Å) [cuboctahedron]"}, "lowest_mixture_of_other_formulas": [{"formula": "V2Pt3", "space_group": "I4/mmm", "share_of_atoms": 0.714, "formation_energy_eV_per_atom": -0.611, "structure_is_from": "Alexandria"}, {"formula": "V3Pt", "space_group": "Pm-3n", "share_of_atoms": 0.286, "formation_energy_eV_per_atom": -0.492, "structure_is_from": "the Materials Project"}], "energy_above_that_mixture_meV_per_atom": -67}, "measured": ["Measured on VPt (P4/mmm): volume 14.08 Å³/atom (diffraction)."], "notes_on_the_results": {"notes": ["The values with spin–orbit coupling rest on a further run, with no atom moved and the spins started along c. All the others leave it out. The coupling's change in the states at the Fermi level is only rough, above all near a band's edge, since its tetrahedra aren't corrected for the bands' curvature.", "The hull is built from a list of measured and predicted phases of these elements, in the same method. Most of those were relaxed by a learned potential and then loosely by DFT, which in a few left the potential's cell as it was. Where a further search of such a phase's structure and magnetic order ended lower and lowers the hull, that result counts.", "The crystal lies 34 meV per atom above another structure of this formula, one from the Materials Project in space group Pmma too but with its atoms arranged differently. That structure has a formation energy of −0.678 eV per atom and 14.3 Å³ per atom, and is listed with 4 atoms in its primitive cell. On its own mesh of k-points, that structure's gap is zero in r²SCAN."]}, "run_times": {"relaxation_and_ground_state": ["The learned potential PET-OMat, first guess at the structure, which DFT may not use (12 atoms): 8 s on 4 vCPUs (AMD EPYC).", "r²SCAN single point, 13 runs (12 atoms): from 17 s (200 k-points, light settings) to 1.7 min (200 k-points, spin-polarised, light settings) on 4 vCPUs (Intel Xeon), summing to 10 min.", "r²SCAN single point, 27 runs (spin-polarised): from 11 s (24 atoms, 100 k-points, light settings) to 93 s (24 atoms, 288 k-points) on 16 vCPUs, summing to 14 min.", "r²SCAN relaxation, 10 runs (spin-polarised): from 30 s (12 atoms, 216 k-points, 6 steps) to 2.0 min (24 atoms, 147 k-points, 9 steps) on 16 vCPUs, summing to 11 min.", "r²SCAN single point, 5 runs (spin-polarised, light settings): from 80 s to 5.5 min (both of those: 12 atoms, 200 k-points) on 16 vCPUs, summing to 19 min.", "r²SCAN single point (12 atoms, 56 k-points, spin-polarised): 7.1 min on 4 vCPUs (Intel Xeon).", "r²SCAN single point, with its SCF unconverged (12 atoms, 200 k-points, spin-polarised, light settings): 4.9 min on 4 vCPUs (Intel Xeon).", "r²SCAN single point with band energies (24 atoms, 288 k-points, bands at 134 k-points, spin-polarised): 45 s on 16 vCPUs (AMD EPYC).", "r²SCAN single point with density of states (24 atoms, 81 k-points, 648-point k-mesh for the density of states, spin-polarised): 27 s on 16 vCPUs (AMD EPYC).", "r²SCAN+SOC single point with density of states (24 atoms, 81 k-points, 648-point k-mesh for the density of states): 4.0 min on 16 vCPUs (Intel Xeon).", "Together these used 15 vCPU-hours."]}}